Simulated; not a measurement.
{"formula": "Cs4PbBr6", "space_group": "R-3c", "property": "dielectric response", "method": {"name": "r²SCAN perturbation theory for the field, and r²SCAN+rVV10 finite displacements for the vibrations, at 0 K", "program": "dft", "known_error": "In our tests of r²SCAN on salts of Pb or Bi, without spin–orbit coupling, the static permittivity was typically 17% from the measured one and up to 68% (12 crystals), and no electronic permittivity under 10 was compared with a measurement."}, "notes": ["The indices and the reflectance, at normal incidence, hold well below the gap and above the vibrations, and the polarisability is by Clausius and Mossotti's relation. A single permittivity is a mean over directions, and the single index and the reflectance follow from the mean electronic permittivity. The principal indices are listed lowest first, and the birefringence is their spread.", "Tensors have x along a and y in the plane of a and b, and a Born tensor is that of the atom at its site's listed position, with a row for each direction of the field. An element's sites are numbered in the structure's order.", "The listed frequencies are harmonic, at Γ and transverse, with each degenerate set given once. Stability away from Γ wasn't calculated.", "The remaining notes are on the crystal's structure and ground state.", "Without spin–orbit coupling, the gap in r²SCAN+rVV10 of a halide of Tl or Pb is typically about 10% too narrow.", "With spin–orbit coupling a gap in r²SCAN+rVV10 is usually too narrow, so it needn't be nearer the real one than the gap without."], "caution": "Some of these results are doubtful; see the notes after them.", "structure": {"cell": {"a": 13.597, "c": 17.244}, "sites": [["Cs", "6a", 0, 0, 0.25], ["Cs", "18e", 0.3769, 0, 0.25], ["Pb", "6b", 0, 0, 0], ["Br", "36f", 0.0297, 0.1948, 0.398]], "relaxed_in": "r²SCAN+rVV10", "starting_structure": "a measured one from the Crystallography Open Database"}, "values": {"static_permittivity": 7.12, "electronic_permittivity": 3.01, "ionic_permittivity": 4.11, "refractive_index": 1.74, "principal_refractive_indices": [1.732, 1.732, 1.743], "birefringence": 0.011, "reflectance_below_the_gap": 0.072, "electronic_polarisability_Å3_per_formula_unit": 44.1, "static_permittivity_tensor": [[7.04, 0, 0], [0, 7.04, 0], [0, 0, 7.29]], "electronic_permittivity_tensor": [[3.0, 0, 0], [0, 3.0, 0], [0, 0, 3.04]], "born_charges_e": [{"site": "Cs1", "mean": 1.22, "tensor": [[0.96, 0, 0], [0, 0.96, 0], [0, 0, 1.74]]}, {"site": "Cs2", "mean": 1.28, "tensor": [[1.23, 0, 0], [0, 1.43, 0.21], [0, 0.18, 1.19]]}, {"site": "Pb", "mean": 3.04, "tensor": [[3.0, 0.09, 0], [-0.09, 3.0, 0], [0, 0, 3.12]]}, {"site": "Br", "mean": -1.35, "tensor": [[-1.08, 0.31, -0.23], [0.23, -1.57, 0.48], [-0.21, 0.47, -1.41]]}], "infrared_active_frequencies_cm-1": [36, 37, 42, 42, 51, 51, 57, 58, 67, 68, 74, 76, 86, 89, 92, 101, 108], "permittivity_that_each_adds": [0.02, 0.09, 0.02, 0.0, 0.29, 0.14, 0.01, 0.28, 0.0, 0.02, 0.83, 0.05, 0.0, 1.09, 1.08, 0.01, 0.17], "other_optical_frequencies_cm-1": [20, 37, 39, 41, 45, 47, 48, 50, 58, 60, 64, 67, 70, 75, 75, 79, 88, 89, 89, 99, 100, 105, 111, 123, 126], "highest_polar_longitudinal_frequency_cm-1": 131}, "measured": ["Measured on Cs4PbBr6 (R-3c): highest zone-centre phonon 126 cm⁻¹ (film, Raman spectroscopy)."], "ground_state": {"method": "r²SCAN+rVV10", "program": "dft", "energy_above_hull_meV_per_atom": 0, "magnetic_order": "none"}, "notes_on_the_results": {"notes": ["Of the 4.11 that the ions add to the mean permittivity, 1.09 comes from the vibration at 89 cm⁻¹ (kinetic energy 58% Br, 24% Pb and 18% Cs), 1.08 from that at 92 cm⁻¹ (51% Br and 41% Pb) and 0.83 from that at 74 cm⁻¹ (56% Br and 35% Cs). The lowest vibration that adds 0.1 or more is at 51 cm⁻¹ (69% Br and 22% Cs), and adds 0.29. The polar vibrations' mean frequency, weighted by what each adds and taken over inverse squares, is 72 cm⁻¹.", "The lowest optical vibration's kinetic energy is 67% Cs and 33% Br, and the highest one's 100% Br.", "The lowest vibration at Γ, at 20 cm⁻¹, is too near zero to tell whether the crystal would distort.", "The structure's symmetry forbids piezoelectricity."]}, "run_times": {"this_property": ["r²SCAN+rVV10 finite-difference Γ-point phonons with their ground state (22 atoms, 3×3×3 k-mesh): 83 s on 16 vCPUs (AMD EPYC).", "r²SCAN DFPT permittivity and Born charges with their ground state (22 atoms, 3×3×3 k-mesh, further k-points of its own for the field's response): 25 s on 16 vCPUs (AMD EPYC).", "Together these used 29 vCPU-minutes."]}}